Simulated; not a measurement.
{"fragment": "SiH2Cl", "formula": "SiH2Cl", "face": "Mo(111)", "about": "Part of a network of reactions for the thermal atomic layer deposition of Mo on itself. The slab was cut from the crystal at rev-vdW-DF2's lattice (a = 3.149 Å), and is 9.7 Å thick, with its lowest 50% of atoms held. In rev-vdW-DF2 its surface energy is 8% above that of the lowest face that was tried, (110). In rev-vdW-DF2's tests of this slab with Cl, CO and an adatom, a finer k-mesh than the energies' moved an energy of adsorption by up to 0.03 eV (1.5%), a wider cell (where the site was the same) by 0.010 eV (0.6%), and more held layers by 0.06 eV (3.7%), where the percentages are of those energies' mean size.", "method": "Plane-wave PAW DFT. rev-vdW-DF2 made the structures and vibrations, from starts that learned potentials proposed, and r²SCAN+rVV10, optB88-vdW and RPBE are single points on those structures. optB88-vdW is close kin to rev-vdW-DF2, so their agreement shows little, and RPBE has no dispersion, so it binds large fragments too weakly. A star marks what is adsorbed. Each fragment is alone in its cell on a clean face, where a film that grows is crowded and rough. Energies are electronic, with no zero-point energy unless they say so. The slab is Mo84, with its lowest 42 atoms held, in a cell of 1.20 nm² by 25 Å, with a dipole correction. Its k-mesh is 2×2 shifted for structures and 3×3 shifted for energies, which are extrapolated from a Gaussian smearing of 0.2 eV. Each energy had a search for lower electronic states. rev-vdW-DF2's also tested for a magnet, and the other methods have spin only where it found one. Free molecules and solids were relaxed in rev-vdW-DF2 too, in cells and meshes of their own, and each method has one cutoff for them and the slab. Atoms count as bonded within 1.22 times the sum of their covalent radii plus 0.1 Å, and hollows of different stacking aren't told apart. Wavenumbers are with the slab held still, so by the reduced mass the stretch of a bond to one of its atoms is too low, by up to about half where that atom is much the lighter.", "search": "The learned potential PET-MAD relaxed 40 starts, which were made by docking it at random sites. It then tried 16 changes to the lowest. Another learned potential relaxed 96 more starts. DFT relaxed 2 of the proposed structures.", "known_errors": ["Against 9 binding energies of H, O and small molecules on Ru, Rh and Ir, derived from measurements, the mean absolute error was 0.33 eV (29% of the mean size) in rev-vdW-DF2, 0.49 (43%) in r²SCAN+rVV10, 0.33 (29%) in optB88-vdW and 0.29 (25%) in RPBE. In rev-vdW-DF2, all of them were too strong. RPBE's error is mostly that of NH₃ and two alkanes, which it binds too weakly or not at all. In rev-vdW-DF2, 7 differences between them of over 0.2 eV (0.61 on average) were 25% off, and 100% had the right sign. So rev-vdW-DF2 missed our pass mark (0.2 eV and 25%, with differences under 50% off and 85% right in sign). Trends between faces are barely tested. No measured case had a halogen, a precursor or a large ligand, or was on Mo or a compound.", "A random 75 early fragments were searched again, about three times as hard and from another seed. In rev-vdW-DF2 that found a state over 0.1 eV lower (3% of a mean formation energy) in 6 of them, by at most 0.8 eV. The larger ones among them had had about 50 to 65 starts on PET-MAD, where later ones have 112."], "first_starts_that_became_something_else_on_PET-MAD": {"Cl* + 2 H* + Si*": 12, "SiH* + Cl* + H*": 9, "SiH2* + Cl*": 6, "SiHCl* + H*": 1}, "formation_energy_eV": {"reaction": "SiH4(g) + HCl(g) → SiH2Cl* + 1.5 H2(g)", "rev-vdW-DF2": -3.64, "r²SCAN+rVV10": -4.04, "optB88-vdW": -3.47, "RPBE": -2.86, "range": "1.18 eV, 34% of their mean size (0.57 eV without RPBE)", "signs": "agree"}, "in_rev-vdW-DF2": {"bonded": "Si to 7 Mo; H to 1 Mo (×2); Cl to 1 Mo", "bonds_to_the_slab_Å": {"Si1–Mo(s)": [2.46, 2.62, 2.63, 2.8, 2.94, 3.06, 3.06], "H2–Mo(s)": [1.95], "H3–Mo(s)": [1.95], "Cl4–Mo(s)": [2.49]}, "own_bonds_Å": {"Si1–H2": 1.63, "Si1–H3": 1.63, "Si1–Cl4": 2.41}, "bader_charge_e": -0.85, "bader_charges_e": {"Si1": 0.98, "H2": -0.6, "H3": -0.6, "Cl4": -0.64}, "work_function_eV": {"clean": 4.27, "with_it": 4.49}, "d_band_centre_of_the_bonded_atoms_when_clean_eV": -0.17, "largest_move_of_a_slab_atom_Å": 0.16, "wavenumbers_cm-1": "74 84 177 234 247 328 502 529 1034 1202 1426 1430", "poses_and_their_eV_above_it_on_the_structures_mesh": [["Si to 7 Mo; H to 1 Mo (×2); Cl to 1 Mo", 0.0], ["Si to 3 Mo; H to 1 Mo; Cl to 1 Mo", 0.82]], "structure_Å": "Si1 0.00 0.00 0.85; H2 -0.43 1.33 1.69; H3 -0.89 -1.08 1.69; Cl4 1.78 -0.34 2.43; Mo(s) 0.11 -0.02 -1.60; Mo(s) 1.81 1.92 -0.71; Mo(s) -2.45 0.48 -0.71; Mo(s) 0.96 -2.45 -0.70; Mo(s) -1.58 -1.95 0.08; Mo(s) -0.74 2.40 0.08; Mo(s) 2.66 -0.50 0.11"}, "run_times": ["a search for a fragment's poses with the learned potential PET-MAD (88 atoms): 208 s on 16 vCPUs (AMD EPYC).", "relaxations with a learned potential, and not DFT (88 atoms): 13 s on one shared H100.", "rev-vdW-DF2 relaxation of a slab, 3 runs (84 to 88 atoms): 71 to 317 s each on 16 vCPUs (Intel Xeon).", "rev-vdW-DF2 single point on a slab, with a search for lower electronic states, 3 runs (84 to 88 atoms): 55 to 929 s each on 16 vCPUs (AMD EPYC, Intel Xeon).", "r²SCAN+rVV10 single point on a slab, with a search for lower electronic states, 2 runs (84 to 88 atoms): 183 to 463 s each on 16 vCPUs (AMD EPYC, Intel Xeon).", "optB88-vdW single point on a slab, with a search for lower electronic states, 2 runs (84 to 88 atoms): 80 to 81 s each on 16 vCPUs (AMD EPYC, Intel Xeon).", "RPBE single point on a slab, with a search for lower electronic states, 2 runs (84 to 88 atoms): 55 to 168 s each on 16 vCPUs (AMD EPYC, Intel Xeon).", "rev-vdW-DF2 force constants of an adsorbate by finite differences in the DFT code (88 atoms): 514 s on 16 vCPUs (AMD EPYC)."]}